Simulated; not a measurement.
{"property": "capture of carriers at a defect's level", "host": "α-quartz SiO₂", "formula": "SiO2", "space_group": "P3_221", "defect": "C on a site of Si next to an interstitial Na", "symbol": "C_Si–Na_i", "level": "(-1/-2)", "method": "Every value is calculated by DFT, and not measured, in our plane-wave PAW DFT code. Each is under its method's name: the screened hybrid HSE06; DD-r²SCAN, which is r²SCAN with a share of 1/ε∞ = 0.417 of unscreened exact exchange; the middle-range hybrid HISS; or plain r²SCAN, whose gap is too narrow. The cell has 144 sites, on r²SCAN's lattice, with one mean-value k-point and smooth cutoffs centred on 510 eV (HSE06 and HISS) and 540 eV (DD-r²SCAN and r²SCAN). Each charge's start came from a search of many sites, shapes and spins in r²SCAN and HSE06, on an earlier build. HSE06 relaxed those starts. To find two states that a downhill path joins, one charge's structure is then given the other charge and relaxed. Each method relaxed both states at those spins, and followed each along the line through the minima, with closed shells kept unpolarised. Lower electronic states were searched for at both minima's structures, and not at the other points. The points take a looser SCF tolerance than the default, which moved a test's energy by under 0.2 meV. Where the carrier leaves its orbital on the defect, the difference of the two curves is extended as a straight line. Levels have Kumagai and Oba's correction (Phys. Rev. B 89, 195205), and count from that method's own band edges. The ions beyond the cell are added, as a second vibration that a point charge displaces, to the relaxation energies, Huang–Rhys factors, light, barriers and cross-sections. Cross-sections follow Alkauskas, Yan and Van de Walle (Phys. Rev. B 90, 075202), on each method's anharmonic curves. All take HSE06's electron–phonon coupling with the bands within 26 meV of the edge, uncorrected for the cell's charge, and a point charge's Sommerfeld factor at HSE06's harmonic mean mass. That analysis is by our own code. There is no spin–orbit coupling, dispersion term, vibrational entropy or narrowing of the gap by vibrations.", "lab_check": {"result": "This kind missed most of the marks that were set before it was compared with measurements. Only its levels passed. The figures are HSE06's, mostly for Si, Ge and GaN, and no gate oxide or silicon nitride was checked.", "levels": "Passed in HSE06 and DD-r²SCAN, and missed in the other two. 55 of 57 were found, and missed by 0.13 eV on average (10% of the gap), and by up to 0.67. DD-r²SCAN's missed by 0.13, HISS's by 0.18 and r²SCAN's by 0.28. Differences within a host missed by 0.14 eV, which is 90% of their mean size, though those over 0.2 eV had the right sign in 93% of pairs. The only three in oxides (Ga₂O₃ and ZnO) were all about 0.4 eV too shallow (34 to 71% of their depth). HSE06's gaps of GaN and AlN are 8% too narrow, and the other hybrids' 5 to 16% too wide. Oxides' gaps may be further off.", "relaxation_energies": "Missed. 20 were too large by 0.17 eV on average (53% of the measured mean), as an offset and not a factor, and the other hybrids' were larger still. In GaN about 0.07 eV of that comes from how the measured ones are defined. Changes within a host were good to 28%, and those over 0.1 eV had the right sign in 96% of pairs. Ten phonon energies were 37% too low, largely as they leave out the ions beyond the cell.", "light": "Missed. All 16 energies were too low, by 0.45 eV on average (17%; DD-r²SCAN's missed by 12% and HISS's by 11%) and by up to 1.3 in ZnO, though changes over 0.2 eV within a host all had the right sign. Ten widths in GaN were within 11% on average, but their order was unreliable.", "cross_sections": "Missed badly. 30 of 44 got a value. The 16 that release under three times their relaxation energy were off by a median factor of 10, and by up to 10⁵. The other 14 were off by a median factor of about 6,000, and by up to 10¹⁰ or more, nearly all too low, as were all 7 at attractive centres.", "barriers": "Missed. The cross-sections' own had a value for only 11, which missed by 0.02 eV on average, or as much as their size. Of the 16 classical barriers on the curves, 8 were under 0.1 eV, and the rest were 0.12 to 2.3 eV. So a high barrier or a small cross-section here doesn't show that the real capture is slow."}, "known_error": "A random sample, of 69 levels of 25 defects, was repeated in HSE06 in a cell about twice as large, at one k-point. In gaps over 2 eV the levels moved by 0.3% of the gap on average, the relaxation energies by 1.5% of their mean and the barriers by 5% of theirs. In narrower gaps those were 1.3%, 7% and 27%, the last mostly in a few cases. Cross-sections typically moved under twofold, but at worst by over 10⁵ (in Ge). By the later, fuller set of those repeats, about one in nine distances between the minima, and one in seven Huang–Rhys factors, moved by 10% or more. Searching 26 crossings in all coordinates changed their barriers by about 20% of their mean, and lowered 5 by over 0.1 eV. In a small cell, VASP's HSE06 repeated 172 sums of the two relaxation energies to 0.3% of their mean in the wider gaps, and to 0.5% in the narrower. In one more it ended in another electronic state, and was 55% higher. A barrier that rests on an extended curve is rough. Searching 61 defects again, with three times the random moves, found a lower state at 7 of their 183 stable charges (4%).", "definitions": "Q is the mass-weighted distance along the straight line from the higher charge's minimum (x = 0) to the lower's (x = 1). A charge's relaxation energy is its energy at the other's structure above its own minimum. Its phonon energy is from the cell's curvature along Q about that minimum, and its Huang–Rhys factor counts the phonons in its relaxation. A barrier on the curves is the least classical energy at which the two states meet, with the carrier at its band's edge. Tunnelling or a crossing off the line can make a real activation energy far lower, and a repulsive centre's field adds to it. Marcus's is (released − λ)²/4λ, for the mean relaxation energy λ, where the two are within twofold. A capture is inverted if it releases more than the final charge's relaxation energy. Light's energies are vertical ones, between the level and that band's edge. They're given where they lie in the gap and both charges keep the carrier on the defect, and don't show that it glows. A width is at half height, for a Gaussian. It takes one vibration along the line for all those in the cell, and so is narrower than they would give wherever soft and stiff ones both take part. A cross-section is for direct capture by many phonons alone, into one final structure, and is the coefficient over √(3kT/m), with the density-of-states mass. It leaves out capture through excited or hydrogen-like states, other vibrations, Auger capture and light, so a real one can be far larger. The carrier is taken to be in its band, though many oxides trap holes by themselves. A host's atom between the sites, with an empty site beside it, has sometimes just swung aside by about 1 Å, with its bonds whole. A small v is a vacancy.", "notes_with_values_in_HSE06_unless_they_name_another_method": ["Some of these results are doubtful; see the notes after them."], "band_gap_eV": {"HSE06": 7.82, "DD-r²SCAN": 10.58, "HISS": 8.97, "r²SCAN": 6.61}, "level_above_valence_band_eV": {"HSE06": 7.24, "DD-r²SCAN": 8.94, "HISS": 8.03, "r²SCAN": 6.15}, "distance_between_the_minima_u½Å": {"HSE06": 7.1, "DD-r²SCAN": 7.37, "HISS": 7.23, "r²SCAN": 6.93}, "longest_move_of_an_atom_Å": {"HSE06": 0.95, "DD-r²SCAN": 0.98, "HISS": 0.96, "r²SCAN": 0.93}, "part_of_each_relaxation_energy_from_ions_beyond_the_cell_eV": 0.33, "states": [{"charge": -1, "net_spin_μB": 0, "structure_in_HSE06": "One Na lies between the sites, with 5 O at 2.07 to 2.42 Å. One C lies 0.75 Å from a 2-fold site of O, with 2 O at 1.18 to 1.40 Å and 1 Si at 1.88 Å. A 4-fold site of Si is empty, 1.46 Å from the Na and 1.31 Å from the C. Those two atoms are 2.69 Å apart. Of the host's other atoms, these have drawn apart: Si–O from 1.61 to 2.69 Å.", "relaxation_energy_eV": {"HSE06": 2.77, "DD-r²SCAN": 2.97, "HISS": 2.97, "r²SCAN": 2.4}, "phonon_energy_meV": {"HSE06": 62, "DD-r²SCAN": 65, "HISS": 65, "r²SCAN": 57}, "Huang_Rhys_factor": {"HSE06": 42.0, "DD-r²SCAN": 43.0, "HISS": 43.0, "r²SCAN": 39.0}}, {"charge": -2, "net_spin_μB": 1, "structure_in_HSE06": "One O lies between the sites, with 1 C at 1.17 Å, 7 O at 2.65 to 3.23 Å, 3 Si at 2.77 to 3.18 Å and 1 Na at 2.87 Å. One Na lies between the sites, with 4 O at 2.05 to 2.44 Å. One C lies 0.33 Å from a 2-fold site of O, with 1 O at 1.17 Å and 1 Si at 1.85 Å. A 4-fold site of Si is empty, 1.58 Å from the O, 1.37 Å from the Na and 1.62 Å from the C. Only an atom's twelve nearest neighbours are counted, and others may be as near as the last.", "relaxation_is_a_rough_one_from_an_extended_curve_in": "HSE06", "relaxation_energy_eV": {"HSE06": 1.88, "DD-r²SCAN": 2.0, "HISS": 1.92, "r²SCAN": 1.73}, "phonon_energy_meV": {"HSE06": 32, "DD-r²SCAN": 33, "HISS": 33, "r²SCAN": 31}, "Huang_Rhys_factor": {"HSE06": 52.0, "DD-r²SCAN": 53.0, "HISS": 51.0, "r²SCAN": 48.0}}], "electron_capture": {"reaction": "C_Si–Na_i(-1) + e⁻ → C_Si–Na_i(-2)", "centre": "repulsive", "energy_released_eV": {"HSE06": 0.58, "DD-r²SCAN": 1.64, "HISS": 0.95, "r²SCAN": 0.46}, "barrier_on_the_curves_eV": {"DD-r²SCAN": 0.08}, "Marcus's_barrier_eV": {"HSE06": 0.32, "DD-r²SCAN": 0.07, "HISS": 0.23, "r²SCAN": 0.31}, "absorbed_light_that_frees_the_carrier_eV": {"HSE06": 3.35, "DD-r²SCAN": 4.61, "HISS": 3.91, "r²SCAN": 2.86}, "doubts_on_the_cross_section": "A point charge overstates the repulsion of so heavy or weakly screened a carrier.", "direct_multiphonon_cross_section_at_300_K_cm²": {"HSE06": "under 1e-24", "DD-r²SCAN": 1e-19, "HISS": "under 1e-24", "r²SCAN": "under 1e-24"}, "in_HSE06": {"coupling_eV_per_u½Å": 0.011, "coupling_taken_at": "C_Si–Na_i(-2)", "Sommerfeld_factor_at_300_K": 3.5e-05}}, "hole_capture": {"reaction": "C_Si–Na_i(-2) + h⁺ → C_Si–Na_i(-1)", "centre": "attractive", "energy_released_eV": {"HSE06": 7.24, "DD-r²SCAN": 8.94, "HISS": 8.03, "r²SCAN": 6.15}, "barrier_on_the_curves_eV": {"HSE06": "over 2.5", "DD-r²SCAN": "over 2.5", "HISS": "over 2.5", "r²SCAN": "over 2.5"}, "Marcus's_barrier_eV": {"HSE06": "over 2.5", "DD-r²SCAN": "over 2.5", "HISS": "over 2.5", "r²SCAN": 2.02}, "emitted_light_eV": {"HSE06": 4.47, "DD-r²SCAN": 5.97, "HISS": 5.06, "r²SCAN": 3.75}, "its_width_at_0_K_eV": {"HSE06": 0.57, "DD-r²SCAN": 0.59, "HISS": 0.58, "r²SCAN": 0.55}, "doubts_on_the_cross_section": "An attractive centre often captures much faster through its hydrogen-like states.", "direct_multiphonon_cross_section_at_300_K_cm²": {"HSE06": "under 1e-24", "DD-r²SCAN": "under 1e-24", "HISS": "under 1e-24", "r²SCAN": "under 1e-24"}, "in_HSE06": {"coupling_eV_per_u½Å": 0.013, "coupling_taken_at": "C_Si–Na_i(-2)", "Sommerfeld_factor_at_300_K": 130.0}}, "agreement_between_methods": {"the_level_lies": {"in the gap's upper half": "HSE06, DD-r²SCAN, HISS and r²SCAN"}, "the_lower_barrier_on_the_curves_is": {"the electron's": "HSE06, DD-r²SCAN, HISS and r²SCAN"}, "the_electron's_capture_is": {"not inverted": "HSE06, DD-r²SCAN, HISS and r²SCAN"}, "the_hole's_capture_is": {"inverted": "HSE06, DD-r²SCAN, HISS and r²SCAN"}, "range_of_λ_among_the_hybrids_as_percent_of_its_mean": 7}, "atoms_in_HSE06": {"orbital_that_takes_the_carrier": "By Löwdin's projections at x = 0.5 and one k-point, which can make like atoms differ, it has 51% on C1 (mostly p), 28% on O1 (mostly p) and 10% on Si1 (mostly p), and 0% on the half of the atoms that is furthest from the defect.", "bonds_and_near_distances_that_change_most_Å_from_-1_to_-2": ["C1–O2 1.401 → 2.655", "O1–Na1 2.417 → 2.865", "Na1–C1 2.688 → 2.930", "O4–Na1 2.263 → 2.440", "Na1–O2 2.257 → 2.161", "Si2–O2 1.639 → 1.547"], "columns": "atom | place at x = 0, in Å from the defect's middle | move to x = 1, in Å | moments at x = 0 and 1, in μB | Bader charges likewise", "nearest_atoms": ["Na1 | 1.07 -0.38 0.78 | -0.29 -0.21 -0.02 | 0.00 0.01 | 0.87 0.87", "C1 | -1.09 0.15 -0.73 | 0.37 0.56 -0.67 | 0.00 0.47 | 0.99 0.38", "O1 | -0.18 0.90 -0.85 | -0.04 0.69 0.03 | 0.00 0.28 | -1.17 -1.13", "O2 | -1.03 -0.93 0.16 | -0.12 -0.45 0.01 | 0.00 0.00 | -1.43 -1.60", "Si1 | -2.60 0.29 -1.84 | 0.11 0.12 -0.03 | 0.00 0.14 | 3.25 3.23", "O3 | 2.08 -0.66 -1.01 | 0.01 0.26 0.20 | 0.00 0.01 | -1.62 -1.63", "O4 | 2.66 -0.53 2.38 | -0.03 0.01 -0.04 | 0.00 0.00 | -1.68 -1.68", "Si2 | -1.55 -1.65 1.53 | -0.09 -0.19 0.03 | 0.00 0.00 | 3.34 3.30"]}, "curves_in_HSE06": {"columns": "x | Q in u½Å | the cell's energy in eV above its own minimum, of C_Si–Na_i(-1) | of C_Si–Na_i(-2). Brackets mark a point that the curve leaves out, as one charge's electrons are changing their state there or before it, and a dash one that wasn't obtained.", "points": ["-0.26 | -1.85 | 2.661 | –", "-0.21 | -1.47 | 1.445 | (3.218)", "-0.15 | -1.05 | 0.618 | (2.342)", "-0.12 | -0.82 | 0.344 | (2.028)", "0.00 | 0.00 | 0.000 | (1.486)", "0.12 | 0.89 | 0.200 | 1.356", "0.25 | 1.77 | 0.569 | 1.293", "0.38 | 2.66 | 0.938 | 1.146", "0.50 | 3.55 | 1.258 | 0.898", "0.62 | 4.44 | 1.525 | 0.598", "0.75 | 5.32 | 1.772 | 0.308", "0.88 | 6.21 | 2.054 | 0.087", "1.00 | 7.10 | 2.433 | 0.000", "1.16 | 8.26 | 3.166 | 0.182", "1.29 | 9.17 | 3.978 | 0.615", "1.43 | 10.18 | 5.113 | 1.400", "1.59 | 11.25 | 6.593 | 2.586"]}, "host_crystal": {"primitive_cell_Å": ["4.9192 0.0000 0.0000", "-2.4596 4.2602 0.0000", "0.0000 0.0000 5.4160"], "supercell_matrix": [[-2, 1, 0], [-2, -3, 0], [2, 1, 2]], "nearest_image_Å": 13, "means_over_directions_in_r²SCAN": {"optical_permittivity": 2.4, "static_permittivity": 4.5, "mean_longitudinal_optical_phonon_meV": 124}, "masses_of_one_band_and_valley_in_HSE06": {"electron": {"density_of_states": 0.49, "harmonic_mean": 0.49}, "hole": {"density_of_states": 4.2, "harmonic_mean": 3.0}}}, "notes_on_the_results": {"notes_with_values_in_HSE06_unless_they_name_another_method": ["This C_Si–Na_i(-1) lies 0.10 eV above the lowest that was found at that charge, and so is metastable. The level between the two charges' lowest states is at 7.34 eV from the valence band's edge.", "The search for starts, in HSE06 or r²SCAN, met a state a little under its own lowest C_Si–Na_i(-2), at this charge or another, in which the host had rearranged further or another defect had formed. That state wasn't taken as a start.", "In HSE06, DD-r²SCAN, HISS and r²SCAN an atom moves by over 0.6 Å, so one straight vibration describes the change only roughly.", "In r²SCAN the relaxation energy of C_Si–Na_i(-2) is from a calculated point that the curves leave out, where the carrier has partly spread. The extended curve passes above it, at 1.96 eV, since the spreading lowers that point and the extension can overshoot.", "A level that involves a strongly relaxed state can depend on the cell. "]}, "run_times": ["HSE06 relaxation and search for lower electronic states in our DFT code, 4 runs (145 atoms): 19 to 33 s each on one H100.", "HSE06 in our DFT code: both charges' relaxations, the points of both curves, and the searches for lower electronic states (145 atoms): 164 s on one H100.", "HSE06 relaxation of the perfect supercell, and band edges in the primitive cell, in our DFT code (144 atoms): 15 s on one H200.", "HSE06 electron–phonon couplings with the band edges in our DFT code (145 atoms): 120 s on one H100.", "DD-r²SCAN in our DFT code: both charges' relaxations, the points of both curves, and the searches for lower electronic states (145 atoms): 363 s on one H100.", "DD-r²SCAN relaxation of the perfect supercell, and band edges in the primitive cell, in our DFT code (144 atoms): 14 s on one H200.", "HISS in our DFT code: both charges' relaxations, the points of both curves, and the searches for lower electronic states (145 atoms): 252 s on one H100.", "HISS relaxation of the perfect supercell, and band edges in the primitive cell, in our DFT code (144 atoms): 24 s on one H200.", "r²SCAN in our DFT code: both charges' relaxations, the points of both curves, and the searches for lower electronic states (145 atoms): 872 s on 32 vCPUs (AMD EPYC 9755).", "r²SCAN relaxation of the perfect supercell, and band edges in the primitive cell, in our DFT code (144 atoms): 10 s on 32 vCPUs (AMD EPYC)."]}